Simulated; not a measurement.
{"material": "amorphous C₃₉B₃₇N₂₄ at 2.550 g/cm³", "family": "covalent amorphous films", "design": {"base": "C", "second": "B", "second_percent": 37, "third": "N", "third_percent": 24, "fourth": null, "fourth_percent": 0, "packing": 75}, "nominal_atomic_percent": {"B": 37.0, "C": 39.0, "N": 24.0}, "method": "Learned potentials (NEPs) cooled 6 melts of about 100 atoms (starting temperature 4200 to 4800 K) at 9.6 to 38 K/ps, at the design's density. Of several coolings of each, the amorphous one of lowest energy was annealed by the learned potential PET-MAD. The amorphous ones were 5 from NEP89. r²SCAN+rVV10 then relaxed each glass's atoms at 0 K. Springs hindered gas molecules from forming while it was hot, and where there is Si they also hinder any O from bonding to C or H. The density is an input. So fast a quench leaves far more dangling bonds than a real film has, and the composition may really crystallise or unmix. VASP then calculated the cells in r²SCAN+rVV10 at one k-point, without spin. A cell counts as relaxed if no force is over 0.15 eV/Å. A learned potential proposes how the ions follow a strain or a field, and directions in which it slides are pinned. That can leave one cell's modulus a fifth too high. The moduli are Voigt's averages, an upper bound. Neighbours are counted within 0.4 Å of the sum of their covalent radii but not across four-membered rings, and their means are over the atoms other than hydrogen. The mean bond length averages each kind of bond's median, and leaves out bonds to hydrogen. The formation energy is from the elements' crystals and molecules, whose runs had their own cutoff and k-meshes, with no correction. The electrons' responses are plain r²SCAN's. The spectrum is of independent electrons on a finer mesh, with the empty bands raised by HSE06's shift. The index is at 633 nm, from ε∞ in a finite field, with that spectrum's dispersion. A defect's absorption can pull a cell's index below √ε∞.", "check_against_measurements": {"summary": "Against measurements on deposited films, at their measured densities, this method's mean error, and its root-mean-square error in a change, were: Young's modulus 15% high and 31% (9 cases, and 4 with no value); index 31% high and 76% (10 cases, and 7 with no value); dielectric constant κ 4% low and 23% (13 cases, and 1 with no value). Over amorphous materials of all sorts, they were 1% high and 2% for 50 bond lengths, and 1% high and 13% for 53 coordination numbers. The index did no better than predicting no change. No formation energy or thermal conductivity was compared.", "properties": {"Young's modulus": {"bar": "missed, with an error in a change of 31%, against a bar of 22% and 143% for predicting no change", "least_change_taken_as_resolved": "37%"}, "dielectric constant κ": {"bar": "missed, with an error in a change of 23%, against a bar of 15% and 40% for predicting no change", "least_change_taken_as_resolved": "27%"}, "mean bond length": {"bar": "missed, with an error in a change of 2.7% among films, against a bar of 2% and 22% for predicting no change", "least_change_taken_as_resolved": "4%"}, "mean coordination number": {"bar": "missed, with an error in a change of 13% (15% among films), against a bar of 10% and 69% for predicting no change", "least_change_taken_as_resolved": "17%"}}, "failed": {"refractive index": "an error in a change of 76%, against a bar of 3.5% and 18% for predicting no change"}}, "caution": "Some of these results are doubtful; see the notes after them.", "density_g_per_cm3": {"mean": 2.55, "standard_error": 0.0, "cells": 5}, "youngs_modulus_gpa": {"mean": 314.118, "standard_error": 7.914, "cells": 5}, "mean_coordination": {"mean": 3.285, "standard_error": 0.033, "cells": 5}, "mean_bond_length_angstrom": {"mean": 1.501, "standard_error": 0.008, "cells": 5}, "formation_energy_ev_per_atom": {"mean": -0.155, "standard_error": 0.016, "cells": 5}, "pressure_gpa": {"mean": 4.0, "standard_error": 2.044, "cells": 5}, "reuss_lower_bound_on_youngs_modulus_gpa": 270.744, "neighbours": {"B": {"B": {"number": 0.207, "median_distance_angstrom": 1.878}, "C": {"number": 1.196, "median_distance_angstrom": 1.584}, "N": {"number": 1.891, "median_distance_angstrom": 1.466}}, "C": {"B": {"number": 1.134, "median_distance_angstrom": 1.584}, "C": {"number": 2.072, "median_distance_angstrom": 1.455}, "N": {"number": 0.155, "median_distance_angstrom": 1.364}}, "N": {"B": {"number": 2.9, "median_distance_angstrom": 1.466}, "C": {"number": 0.25, "median_distance_angstrom": 1.364}}}, "notes_on_the_results": {"remarks": ["1 of the 6 melts ended with crystallites or stacked layers, and is left out.", "Cell 1 gave no response to a field. Its ε∞ was very uneven or far too large, as a level in the gap can make it, and is left out.", "Cell 2 gave no response to a field. Its gap in r²SCAN is under 0.25 eV, which is too narrow for a finite field.", "Cell 3 gave no response to a field. The electrons didn't reach self-consistency.", "HSE06's highest filled and lowest empty levels at Γ, which may be a defect's, lie 0.84, 0.64, 0.82 eV apart in the cells. It puts the six levels on each side of the gap 0.66 eV further apart, on average, than r²SCAN does."]}, "run_times": ["melt and quenches on learned NEPs in LAMMPS, and an anneal on PET-MAD-S 1.6, 6 runs (98 to 102 atoms): 2,907 to 8,451 s each on 4 vCPUs (AMD EPYC, Intel Xeon).", "r²SCAN+rVV10 relaxation in VASP, 5 runs (98 to 102 atoms): 489 to 882 s each on 16 vCPUs (AMD EPYC).", "r²SCAN response to a field in VASP (98 atoms): 1,289 s on 16 vCPUs (AMD EPYC).", "r²SCAN+rVV10 force constants in VASP (98 atoms): 905 s on 16 vCPUs (AMD EPYC).", "r²SCAN+rVV10 elastic constants in VASP, 5 runs (98 to 102 atoms): 480 to 1,002 s each on 16 vCPUs (AMD EPYC, Intel Xeon).", "HSE06 levels in VASP, 3 runs (98 to 102 atoms): 56 to 70 s each on 16 vCPUs (AMD EPYC).", "r²SCAN optical spectrum in VASP, 3 runs (98 to 102 atoms): 173 to 295 s each on 16 vCPUs (AMD EPYC, Intel Xeon).", "r²SCAN response to a field in VASP, with no result, 2 runs: 41 to 3,750 s each on 16 vCPUs (AMD EPYC)."]}